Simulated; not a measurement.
{"formula": "ZrCu4Zn8", "space_group": "I4/mmm", "property": "relaxed structure and formation energy", "method": {"name": "r²SCAN", "program": "dft", "known_error": "On alloys and other crystals with few anions or none in our tests, it missed measured formation enthalpies by 0.05 eV per atom and volumes by 1.5% on average. Its competing phases and elements may have used any of our builds. Put on one zero, their energies agreed within 0.13 meV per atom in nine of ten, but about one magnetic run in fifty ended in another state."}, "notes": ["A learned potential took the relaxation's first steps, and DFT finished it. No distortion of lower symmetry was looked for, except any that an order of spins or orbitals brings, so the crystal may be unstable against one.", "The hull is built from a list of measured and predicted phases of these elements, in the same method. Most of those were relaxed by a learned potential and then loosely by DFT, which in a few left the potential's cell as it was.", "In our tests the cohesive energies of 22 transition metals missed by 0.4 eV per atom on average, and a compound carries its elements' errors in proportion.", "The states at the Fermi level are averaged over about 0.1 eV.", "A label such as Zn1 counts that element's sites, in the structure's order.", "The formation energy is relative to ω-Zr (lower in r²SCAN than its usual form), fcc Cu and hcp Zn.", "Our list of phases has no other structure of this formula, so none was compared."], "structure": {"cell": {"a": 8.563, "c": 4.86}, "sites": [["Zr", "2a", 0, 0, 0], ["Cu", "8f", 0.25, 0.25, 0.25], ["Zn", "8i", 0.3459, 0, 0], ["Zn", "8j", 0.2853, 0.5, 0]], "relaxed_in": "r²SCAN", "before_relaxation": {"source": "a calculated one from the Alexandria database", "space_group": "I4/mmm", "cell": {"a": 8.699, "c": 4.919}, "sites": [["Zr", "2a", 0, 0, 0], ["Cu", "8f", 0.25, 0.25, 0.25], ["Zn", "8i", 0.3444, 0, 0], ["Zn", "8j", 0.2863, 0.5, 0]]}}, "values": {"formation_energy_eV_per_atom": -0.193, "energy_above_hull_meV_per_atom": 0, "cohesive_energy_eV_per_atom": 2.73, "band_gap_eV": 0.0, "states_at_fermi_level_per_eV_per_atom": 0.32, "unenhanced_sommerfeld_coefficient_mJ_per_K2_per_mol_of_atoms": 0.75, "density_g_per_cm3": 8.09, "volume_Å3_per_atom": 13.71, "magnetic_order": "none", "dimensions_of_bonding": 3, "is_polar": false, "nearest_neighbours_Å": {"Cu–Cu": 2.43, "Cu–Zn": 2.48, "Zr–Zn": 2.96}, "neighbours": {"Zr": "12 Zn (4 at 2.96 and 8 at 3.05 Å) and 8 Cu at 3.26 Å", "Cu": "2 Cu at 2.43 Å, 8 Zn (4 at 2.48 and 4 at 2.59 Å) and 2 Zr at 3.26 Å [icosahedron]", "Zn1": "4 Cu at 2.59 Å, 9 Zn at 2.64 to 3.06 Å and 1 Zr at 2.96 Å", "Zn2": "4 Cu at 2.48 Å, 6 Zn (2 at 2.60, 2 at 2.68 and 2 at 2.78 Å) and 2 Zr at 3.05 Å [distorted icosahedron]"}, "lowest_mixture_of_other_formulas": [{"formula": "Cu5Zn8", "space_group": "I-43m", "share_of_atoms": 0.48, "formation_energy_eV_per_atom": -0.126, "structure_is_from": "the Materials Project"}, {"formula": "Zr6Cu7Zn16", "space_group": "Fm-3m", "share_of_atoms": 0.284, "formation_energy_eV_per_atom": -0.281, "structure_is_from": "the Materials Project"}, {"formula": "ZrCu3Zn9", "space_group": "C2/m", "share_of_atoms": 0.235, "formation_energy_eV_per_atom": -0.195, "structure_is_by_analogy": true}], "energy_above_that_mixture_meV_per_atom": -7}, "notes_on_the_results": {"notes": ["The relaxed crystal is itself among the listed phases, one from Alexandria.", "No lower state came from starting with parallel or opposed spins."]}, "run_times": {"relaxation_and_ground_state": ["The learned potential PET-MAD, first guess at the structure, which DFT may not use (13 atoms): 10 s on 4 vCPUs (AMD EPYC).", "r²SCAN single point, 7 runs (13 atoms): from 10 s (160 k-points, light settings) to 23 s (500 k-points) on 4 vCPUs (AMD EPYC), summing to 1.8 min.", "r²SCAN single point, 3 runs (26 atoms, spin-polarised, light settings): from 12 s (80 k-points) to 26 s (96 k-points) on 16 vCPUs (AMD EPYC), summing to 54 s.", "r²SCAN relaxation, 2 runs (13 atoms): 11 s (256 k-points, 6 steps) and 14 s (500 k-points, 5 steps) on 16 vCPUs (AMD EPYC).", "r²SCAN single point with band energies (13 atoms, 256 k-points, bands at 140 k-points): 11 s on 16 vCPUs (AMD EPYC).", "Together these used 32 vCPU-minutes."]}}